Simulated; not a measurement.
{"formula": "Ti2Mn2RhIrAl2", "space_group": "P-4m2", "property": "magnetic moments under pressure", "method": {"name": "r²SCAN, from cells of slightly less and more volume with the shape and atoms relaxed, at 0 K", "program": "dft", "known_error": "In our tests of r²SCAN on three strongly magnetic metals, the net moment's fall with pressure was within 12% of the measured one in two of them, but three times too small in YFe₂, and in 29 crystals whose d ln m/d ln V was 1 or more, another meta-GGA found no magnetic order in half, and typically differed by a factor of two in the rest."}, "notes": ["The values leave out spin–orbit coupling.", "The remaining notes are on the crystal's structure and ground state.", "r²SCAN can give a metal moments that are too large, or that the real one lacks, and can choose the wrong order."], "structure": {"cell": {"a": 4.23, "c": 6.183}, "sites": [["Ti", "2g", 0, 0.5, 0.2652], ["Mn", "1a", 0, 0, 0], ["Mn", "1c", 0.5, 0.5, 0.5], ["Rh", "1b", 0.5, 0.5, 0], ["Ir", "1d", 0, 0, 0.5], ["Al", "2g", 0, 0.5, 0.7404]], "relaxed_in": "r²SCAN", "starting_structure": "a calculated one from the Open Quantum Materials Database"}, "values": {"log_moment_slope_with_log_volume": 1.37, "hydrostatic_bulk_modulus_GPa": 172}, "ground_state": {"method": "r²SCAN", "program": "dft", "energy_above_hull_meV_per_atom": 25, "magnetic_order": "antiferromagnetic"}, "notes_on_the_results": {"notes": ["With 2% less and more volume (steps of 0.02 in ln V), and the shape and atoms relaxed, in the same magnetic order, the pressure changes by +3.59 and −3.27 GPa, which is a bulk modulus of 172 GPa. Each 1% of volume changes a by 0.29% and c by 0.43%.", "The integral of the spin density's size, which is 0.55 μB per atom, changes by −2.90% when squeezed and by +2.56% when stretched, so d ln m/d ln V is 1.37."]}, "run_times": {"this_property": ["r²SCAN relaxation in a fixed cell, 6 runs (16 atoms, 400 k-points, spin-polarised): from 34 s (1 step) to 2.9 min (4 steps) on 16 vCPUs, summing to 10 min."]}}